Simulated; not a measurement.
{"material": "amorphous SiO₂/largely crystalline HfO₂ with an oxide layer of 50% B and 50% Dy", "family": "dipole layers between amorphous silica and largely crystalline hafnia", "design": {"dopant": "B", "codopant": "Dy", "share": 50}, "added_cations_1e14_per_cm2": {"B": 3.63, "Dy": 3.63}, "method": "Learned potentials made this structure. NEP89 quenched the two films, and PET-MAD relaxed them, and then, with every mass set to 25 u, melted the middle of the stack at 5000 K, held it at 3200 K for 4.5 ps, cooled it to 1400 K in 9 ps and then to 100 K, and relaxed it. r²SCAN in our DFT code at 500 eV (PAW, Γ point, dipole correction) then relaxed it for up to 12 steps, towards 0.12 eV/Å. Atoms tagged 0 stayed where the potentials put them, and those tagged 2 moved as one body. The undoped stacks' and crystalline oxides' values were calculated beforehand in our DFT code, with the same PAW files. A threshold shift is the vacuum step of a blank, which is the same stack with a layer of HfO₂, less this stack's. The learned potential is poor for open 4f shells, so it melted Y in place of Dy, and only the DFT relaxation tells the two apart. There Dy is trivalent, with its 4f electrons held in the core, so their levels are left out of the gap.", "check_against_measurements": "This method missed its check: for six elements, differences between mean shifts were 0.32 V off, where 0.25 was allowed and predicting no change gives 0.44. That supports a large change's direction, and not its size. The other quantities are unchecked. No measured shift was compared for B. Measured with Dy alone, in other stacks: about −0.25 V from a 1 nm cap, of which an unknown share reached the interface (Van Elshocht et al., Journal of Vacuum Science and Technology B 27, 209, 2009).", "limits": "There is no silicon channel, gate metal or fixed charge, and the layer was put at the interface by hand. The potentials have no explicit long-range electrostatics. PET-MAD's energies favour large dipoles more than r²SCAN's do, so it probably exaggerates differences between layers. The slab's free faces can set its gap. The melt's height is fixed by an assumed volume for each oxide, which the added thickness mostly repeats.", "note": "This is one small glass. Its step scatters from glass to glass by 0.6 to 1.2 V, depending on the layer, so only the mean of many is a prediction. A state's shares are as our DFT code divides it among the atoms, and another division would give other shares.", "caution": "Some of these results are doubtful; see the notes after them.", "zero_of_the_shifts": "The blank only adds HfO₂ to HfO₂, which should shift nothing, yet its vacuum step lies 0.26 ± 0.05 V from that of the stack with no layer, for an unknown cause. So the zero of these shifts is unsure by about that much, and those from the blank were mostly more negative than the measured ones.", "threshold_shift_of_all_cells_V": {"mean": -0.361, "standard_error": 0.077, "cells": 128, "mean_from_the_stack_with_no_layer": -0.097}, "r2SCAN": {"vacuum_step_hafnia_less_silica_eV": -1.723, "slab_gap_eV": 4.516, "highest_filled_state_shares": {"O": 0.95, "Si": 0.0, "Hf": 0.04, "Dy": 0.0, "B": 0.0}, "lowest_empty_state_shares": {"O": 0.4, "Si": 0.0, "Hf": 0.6, "Dy": 0.0, "B": 0.0}, "threshold_shift_V": 0.079, "largest_force_left_eV_per_angstrom": 0.115, "dopants": {"B": {"effective_coordination_number": 2.89, "oxygen_bond_angstrom": 1.37, "share_of_its_oxygens_on_Si": 0.08, "share_of_its_oxygens_on_Hf": 0.75}, "Dy": {"effective_coordination_number": 5.17, "oxygen_bond_angstrom": 2.247, "share_of_its_oxygens_on_Si": 0.35, "share_of_its_oxygens_on_Hf": 0.53}}, "Si_O_Si_bridges": 45, "oxygens_on_one_Si": 6, "O_O_bonds": 0}, "structure_from_the_learned_potentials": {"cell_angstrom": [10.5, 10.5, 29.0], "elements": "O Si Si O O Si Si O O Si O O Si O O O O O Si O O O O O O O O O Si O O Si O O O Si Si O O O Si O O O Si O O Si O O Si Si Si O Si O O O O Si O O Si Si Si O Si Si O O O O O O Hf O Hf Hf O O O O Hf Hf O Hf O O O O O O Hf Hf O O Hf Hf O O Hf O O Hf Hf O O O O Hf Hf O O Hf O O Hf O O O O O Hf O O Hf O Hf O Hf O O O O Hf O O O Hf O O O O Hf Dy Dy B B O O O Dy Dy O O O O O O O B O B O", "tags": "01110100000101101000111101010101000000001111011110100011100101011101100111221122212122111222121122112212222111121121112212121211122222121122112111111111111111111111", "positions_angstrom": [[0.079, 10.281, 7.693], [8.821, 2.121, 10.835], [7.048, 5.709, 10.907], [1.003, 3.654, 9.87], [1.404, 2.57, 7.489], [6.897, 3.461, 9.084], [5.028, 10.358, 7.057], [2.867, 2.865, 5.379], [10.083, 4.404, 7.713], [9.795, 4.608, 6.101], [2.537, 8.238, 8.461], [8.366, 3.069, 9.628], [1.362, 2.436, 5.868], [4.923, 8.729, 17.797], [4.994, 0.41, 11.117], [9.0, 10.304, 5.534], [8.109, 6.907, 10.571], [5.268, 10.115, 8.636], [1.043, 3.939, 8.289], [8.203, 4.44, 5.75], [8.746, 9.09, 9.134], [5.67, 6.392, 11.471], [9.876, 1.192, 14.263], [0.757, 9.097, 10.161], [4.459, 1.349, 6.754], [0.855, 9.621, 15.088], [0.972, 0.906, 5.477], [4.273, 8.335, 10.445], [0.024, 10.211, 6.056], [0.707, 5.101, 12.133], [4.045, 9.175, 6.524], [5.791, 1.822, 11.284], [6.815, 3.069, 7.533], [0.403, 8.743, 5.534], [2.076, 5.134, 7.894], [9.358, 0.05, 8.745], [3.682, 5.298, 8.116], [0.218, 3.483, 5.341], [10.279, 6.094, 5.652], [7.656, 1.917, 5.414], [4.236, 6.737, 10.848], [1.356, 5.891, 15.358], [7.546, 4.683, 12.005], [2.052, 2.915, 12.235], [0.621, 7.326, 6.274], [3.939, 5.644, 9.675], [7.452, 1.704, 11.687], [5.265, 9.603, 10.184], [6.711, 9.132, 10.701], [2.228, 7.192, 6.064], [0.26, 9.109, 11.724], [4.264, 2.882, 6.225], [7.805, 0.562, 6.279], [8.265, 0.832, 7.824], [0.793, 0.393, 14.075], [5.781, 2.56, 9.846], [6.704, 5.023, 9.445], [6.435, 10.212, 6.275], [4.238, 3.925, 7.482], [1.436, 6.459, 11.708], [4.31, 6.599, 7.363], [1.173, 6.609, 10.116], [3.308, 7.849, 7.073], [0.827, 3.588, 11.498], [1.114, 7.877, 9.12], [9.586, 0.874, 10.11], [7.058, 3.302, 5.962], [8.17, 8.513, 10.534], [3.051, 6.492, 11.946], [5.545, 3.432, 5.346], [0.199, 7.421, 7.859], [9.893, 2.834, 11.798], [9.771, 7.141, 20.041], [9.083, 0.229, 16.288], [4.234, 3.727, 22.133], [0.352, 3.73, 23.608], [6.024, 9.064, 19.623], [5.97, 1.684, 16.271], [5.65, 5.482, 21.651], [3.12, 5.477, 21.845], [2.794, 0.226, 23.656], [7.323, 2.12, 17.786], [6.898, 1.976, 23.234], [0.682, 5.42, 19.558], [8.372, 5.478, 21.846], [6.899, 8.976, 23.234], [4.777, 2.334, 17.806], [6.52, 10.287, 16.974], [7.028, 3.763, 19.722], [8.044, 7.226, 23.658], [5.603, 3.73, 23.606], [5.647, 1.98, 21.648], [3.359, 7.199, 18.244], [1.649, 8.975, 23.235], [4.512, 5.509, 18.006], [9.751, 3.806, 20.071], [1.649, 5.476, 23.236], [4.236, 7.228, 22.135], [1.794, 3.718, 19.62], [9.851, 5.346, 18.079], [1.649, 1.976, 23.234], [0.353, 0.23, 23.607], [9.809, 2.067, 18.167], [9.486, 3.727, 22.134], [9.485, 7.229, 22.134], [0.352, 7.232, 23.61], [0.398, 1.981, 21.65], [2.293, 8.326, 17.005], [9.816, 0.121, 19.889], [8.553, 7.123, 18.358], [5.83, 5.421, 19.531], [3.121, 8.976, 21.846], [8.563, 6.854, 16.232], [8.592, 3.719, 18.442], [8.044, 0.226, 23.656], [2.018, 5.491, 17.658], [8.463, 0.332, 18.2], [4.448, 3.706, 19.972], [2.794, 7.224, 23.658], [3.12, 1.979, 21.845], [6.982, 7.037, 19.701], [8.371, 8.978, 21.846], [3.237, 3.674, 18.105], [2.795, 3.726, 23.659], [1.836, 7.206, 19.597], [9.484, 0.228, 22.132], [4.632, 0.222, 19.986], [5.78, 1.956, 19.57], [7.086, 0.427, 19.755], [4.234, 0.228, 22.133], [5.602, 0.232, 23.606], [0.4, 5.482, 21.651], [8.371, 1.978, 21.844], [5.602, 7.23, 23.609], [0.606, 8.889, 19.544], [0.399, 8.98, 21.65], [0.834, 10.379, 12.53], [4.416, 0.044, 16.187], [6.899, 5.476, 23.235], [5.649, 8.98, 21.651], [4.502, 7.333, 19.975], [7.798, 8.948, 18.552], [8.045, 3.726, 23.658], [0.831, 1.812, 19.411], [2.252, 0.069, 16.709], [7.074, 3.436, 13.666], [2.021, 5.152, 16.222], [7.875, 5.644, 16.264], [0.791, 7.746, 12.478], [5.28, 2.968, 15.006], [5.173, 2.65, 12.501], [0.333, 7.69, 15.875], [3.319, 2.915, 13.922], [7.753, 4.703, 15.354], [2.054, 2.067, 17.763], [2.826, 4.073, 15.976], [9.138, 9.039, 11.738], [7.661, 1.638, 14.981], [2.084, 1.234, 14.618], [1.707, 10.441, 18.999], [8.878, 0.993, 15.195], [7.371, 5.382, 17.641], [5.267, 9.766, 16.943], [10.175, 8.432, 17.843]]}, "structure_after_r2SCAN": {"cell_angstrom": [10.5, 10.5, 29.0], "elements": "O Si Si O O Si Si O O Si O O Si O O O O O Si O O O O O O O O O Si O O Si O O O Si Si O O O Si O O O Si O O Si O O Si Si Si O Si O O O O Si O O Si Si Si O Si Si O O O O O O Hf O Hf Hf O O O O Hf Hf O Hf O O O O O O Hf Hf O O Hf Hf O O Hf O O Hf Hf O O O O Hf Hf O O Hf O O Hf O O O O O Hf O O Hf O Hf O Hf O O O O Hf O O O Hf O O O O Hf Dy Dy B B O O O Dy Dy O O O O O O O B O B O", "tags": "01110100000101101000111101010101000000001111011110100011100101011101100111221122212122111222121122112212222111121121112212121211122222121122112111111111111111111111", "positions_angstrom": [[0.079, 10.281, 7.693], [8.876, 2.108, 10.792], [7.092, 5.686, 10.928], [1.012, 3.611, 9.868], [1.404, 2.57, 7.489], [6.944, 3.468, 9.072], [5.028, 10.358, 7.057], [2.867, 2.865, 5.379], [10.083, 4.404, 7.713], [9.795, 4.608, 6.101], [2.537, 8.238, 8.461], [8.416, 3.07, 9.605], [1.362, 2.436, 5.868], [5.222, 8.214, 17.576], [5.013, 0.391, 11.102], [9.0, 10.304, 5.534], [8.144, 6.901, 10.613], [5.268, 10.115, 8.636], [1.043, 3.939, 8.289], [8.203, 4.44, 5.75], [8.752, 9.097, 9.157], [5.704, 6.359, 11.482], [10.221, 1.034, 14.324], [0.758, 9.021, 10.166], [4.459, 1.349, 6.754], [1.199, 9.399, 15.029], [0.972, 0.906, 5.477], [4.308, 8.299, 10.427], [0.024, 10.211, 6.056], [0.783, 5.018, 12.129], [4.045, 9.175, 6.524], [5.836, 1.788, 11.207], [6.815, 3.069, 7.533], [0.403, 8.743, 5.534], [2.076, 5.134, 7.894], [9.358, 0.05, 8.745], [3.682, 5.298, 8.116], [0.218, 3.483, 5.341], [10.279, 6.094, 5.652], [7.656, 1.917, 5.414], [4.277, 6.709, 10.844], [1.674, 5.62, 15.255], [7.591, 4.634, 11.997], [2.09, 2.798, 12.218], [0.621, 7.326, 6.274], [3.966, 5.615, 9.676], [7.498, 1.637, 11.607], [5.284, 9.577, 10.172], [6.729, 9.119, 10.709], [2.228, 7.192, 6.064], [0.297, 9.018, 11.727], [4.264, 2.882, 6.225], [7.805, 0.562, 6.279], [8.265, 0.832, 7.824], [1.097, 0.198, 14.051], [5.829, 2.531, 9.786], [6.752, 5.023, 9.452], [6.435, 10.212, 6.275], [4.238, 3.925, 7.482], [1.478, 6.384, 11.689], [4.31, 6.599, 7.363], [1.212, 6.55, 10.1], [3.308, 7.849, 7.073], [0.877, 3.507, 11.499], [1.13, 7.828, 9.116], [9.659, 0.874, 10.089], [7.058, 3.302, 5.962], [8.194, 8.507, 10.559], [3.086, 6.48, 11.94], [5.545, 3.432, 5.346], [0.199, 7.421, 7.859], [9.91, 2.798, 11.815], [10.185, 6.67, 19.831], [9.212, -0.292, 16.02], [4.656, 3.229, 21.917], [0.774, 3.232, 23.392], [6.379, 8.607, 19.4], [6.247, 1.223, 16.056], [6.071, 4.984, 21.434], [3.542, 4.979, 21.629], [3.216, -0.272, 23.44], [7.616, 1.68, 17.565], [7.32, 1.478, 23.018], [1.058, 4.973, 19.35], [8.793, 4.98, 21.63], [7.32, 8.478, 23.018], [5.032, 1.789, 17.612], [6.755, 9.893, 17.015], [7.42, 3.296, 19.524], [8.465, 6.728, 23.441], [6.025, 3.232, 23.39], [6.069, 1.482, 21.432], [3.69, 6.75, 18.069], [2.071, 8.477, 23.019], [4.839, 5.043, 17.806], [10.176, 3.243, 19.829], [2.07, 4.978, 23.02], [4.657, 6.73, 21.919], [2.2, 3.281, 19.451], [10.187, 4.866, 17.903], [2.07, 1.478, 23.018], [0.775, -0.268, 23.391], [10.112, 1.557, 17.918], [9.908, 3.229, 21.918], [9.907, 6.731, 21.918], [0.774, 6.734, 23.394], [0.82, 1.483, 21.434], [2.529, 7.964, 16.968], [10.204, -0.356, 19.69], [8.92, 6.669, 18.22], [6.206, 4.96, 19.303], [3.543, 8.478, 21.63], [8.915, 6.452, 16.091], [8.941, 3.234, 18.225], [8.466, -0.272, 23.44], [2.328, 5.093, 17.526], [8.793, -0.159, 17.994], [4.854, 3.224, 19.747], [3.215, 6.726, 23.442], [3.542, 1.481, 21.628], [7.373, 6.553, 19.554], [8.792, 8.48, 21.63], [3.583, 3.222, 17.923], [3.216, 3.228, 23.443], [2.225, 6.756, 19.466], [9.906, -0.27, 21.916], [5.02, -0.275, 19.757], [6.158, 1.476, 19.338], [7.491, -0.023, 19.584], [4.656, -0.27, 21.917], [6.024, -0.266, 23.39], [0.822, 4.984, 21.435], [8.793, 1.48, 21.628], [6.024, 6.732, 23.393], [1.037, 8.47, 19.312], [0.821, 8.482, 21.434], [0.997, 10.237, 12.498], [4.784, -0.498, 15.899], [7.321, 4.978, 23.019], [6.071, 8.482, 21.435], [4.893, 6.844, 19.758], [8.121, 8.464, 18.359], [8.466, 3.228, 23.442], [1.136, 1.41, 19.205], [2.679, -0.301, 16.571], [7.278, 3.187, 13.557], [2.31, 4.824, 16.094], [8.229, 5.251, 16.119], [0.775, 7.632, 12.481], [5.533, 2.591, 14.905], [5.274, 2.669, 12.403], [0.599, 7.424, 15.688], [3.51, 2.731, 13.813], [8.108, 4.323, 15.197], [2.318, 1.691, 17.537], [3.105, 3.747, 15.817], [9.173, 9.036, 11.762], [7.908, 1.27, 14.769], [2.443, 0.977, 14.513], [2.104, 10.07, 18.844], [9.116, 0.641, 15.048], [7.706, 4.955, 17.472], [5.569, 9.286, 16.78], [10.469, 8.066, 17.676]]}, "notes_on_the_results": {"known_limit": "Where our DFT code holds a lanthanide's 4f shell in the core, it uses pslibrary's PAW files with an added f projector. That projector was set by agreement with VASP, so a repeat in VASP isn't wholly independent. "}, "run_times": ["melt and quench of 2 cells with the learned potential PET-MAD, 64 runs (164 atoms): 2,063 to 5,415 s each on 4 vCPUs (AMD EPYC, Intel Xeon).", "r²SCAN relaxation in our DFT code, 128 runs (164 atoms): 121 to 945 s each on 16 vCPUs (AMD EPYC, Intel Xeon).", "HSE06 single point in our DFT code, 4 runs (164 atoms): 488 to 1,310 s each on 16 vCPUs (AMD EPYC, Intel Xeon)."]}